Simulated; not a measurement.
{"title": "Diffusion of Au through Ti₂AlC, by Al vacancies", "series": ["Au in conducting carbides, on a metal's site", "Guests in Ti₂AlC, on the Al site"], "method": "Plane-wave PAW DFT in our DFT code, in a neutral periodic cell of the ideal crystal, of fixed size, at 0 K, with no zero-point energy or spin–orbit coupling. The learned potential PET-OMat-S 1.0 proposed starting structures, and gives none of the values. r²SCAN relaxed them with quicker settings: a 2×2×2 k-mesh, a smearing of 0.2 eV, coarser grids, larger cores for a host's late metals, and plane waves that fade out around 390 eV. r²SCAN's energies are single points at those structures, on a 6×6×5 mesh (interpolated from a coarser one) with that cutoff at 450 eV and a search for lower electronic and magnetic states, and are extrapolated from a smearing of 0.1 eV to none. PBEsol, RPBE and optB86b-vdW gave single points on the coarse mesh, with spin only where r²SCAN has moments and with those structures stretched to each one's own lattice, and take r²SCAN's correction for the mesh.", "search": "The potential found 8 forms and tried 35 paths between them. r²SCAN then made 4 relaxations, screened the saddles that could matter by single points, and made 4 climbing-image elastic bands, from bent starts. No saddle's vibrations were calculated. The search allows one vacancy, within 6.1 Å of the guest, and at most one host atom on a wrong site, so it leaves out clusters of vacancies. This is diffusion through the perfect lattice, while in a real film grain boundaries are often much faster.", "definitions": "The migration barrier is the highest saddle of the lowest path found on which the guest can travel without end, over the defect's lowest form. The pair has to travel as a whole, so the vacancy must also get round the guest, or leave it and come back. A binding energy is positive where the two attract. The activation energies are the highest saddle over the lone guest on its site, with and without the cost of making the vacancy, and hold at low temperature while few guests are paired. But where a vacancy costs less than the binding energy, most guests on these sites are paired in equilibrium, so the one with equilibrium vacancies counts from the pair, and equals the migration barrier. Clusters aren't allowed for. A guest that prefers another sort of site has to pay that difference too. A removed host atom joins its own pure element (hexagonal close-packed Ti; face-centred cubic Al; diamond), so energies for different sites aren't for one equilibrium. A relaxation volume is by how much the defect would swell the crystal at a fixed shape (which the bulk modulus also assumes), and directions are on the conventional cell's three axes.", "known_errors": "Against measurements, the main method's activation energies with equilibrium vacancies, taken at a pure element's chemical potential or midway between the two and not at these records' narrower limits, were 51% off on average (2.25 eV, and at worst 101% too high, for Mo in MoSi₂) for 10 cases in TiC, ZrC, NbC, NiAl, MoSi₂, TiSi₂, CoSi₂ and TiN, and 9 were too high. That misses our mark for the values. The other functionals erred alike. The cell's size and the search's limits explain a part. The rest, which wasn't tested, is probably that real samples are off stoichiometry, and diffuse by clusters of defects or along boundaries. So diffusion in a real film may be many decades faster. The barrier wasn't checked apart from the other terms. In tests, a final mesh 1.6 times as dense moved 9 barriers by 0.01 eV on average (0.4% of their size, and 0.03 eV at most), and 21 vacancies' formation energies by 0.03 eV on average (1.4% of their size, and 0.13 eV at most). Cells of twice the size moved 14 barriers by 0.09 eV on average (3.0% of their size, and 0.39 eV at most), and 12 vacancies' formation energies by 0.07 eV on average (2.3% of their size, and 0.29 eV at most). VASP in our DFT code's place moved 7 barriers by 0.01 eV on average (0.3% of their size, and 0.02 eV at most), and 4 vacancies' formation energies by 0.01 eV on average (0.3% of their size, and 0.02 eV at most). The search can miss a lower path or form. Of 53 routes that a test searched again, twice as hard and with other potentials, 4 ended with a saddle or a resting form over 0.1 eV lower, and 2 with one that much higher, by up to 23% of the barrier. Binding energies are less sure in proportion. The denser mesh moved 7 of them by 0.03 eV on average (9% of their size, and 0.06 eV at most), and the larger cells moved 10 by 0.04 eV (10%, and 0.14 eV at most).", "host": {"name": "Ti₂AlC", "structure": "layered MAX phase", "space_group": "P6_3/mmc (194)", "r²SCAN lattice constants, Å": [3.055, 3.055, 13.717], "r²SCAN bulk modulus, GPa": 147, "supercell": "128 sites, at least 12.22 Å from their images", "formation energy, eV per atom": {"r²SCAN": -0.83, "PBEsol": -0.77, "RPBE": -0.74, "optB86b-vdW": -0.77}, "r²SCAN mean Bader charges, e": {"Ti": 1.45, "Al": -0.82, "C": -2.07}}, "values": {"migration barrier, eV": {"r²SCAN": 0.95, "PBEsol": 0.94, "RPBE": 0.88, "optB86b-vdW": 0.88}, "vacancy's formation energy, eV": {"against pure Al": {"r²SCAN": 3.05, "PBEsol": 3.01, "RPBE": 2.76, "optB86b-vdW": 3.0}}, "activation energy with equilibrium vacancies, eV": {"against pure Al": {"r²SCAN": 3.77, "PBEsol": 3.74, "RPBE": 3.43, "optB86b-vdW": 3.68}}, "binding energy of the lowest pair, eV": {"r²SCAN": 0.23, "PBEsol": 0.21, "RPBE": 0.21, "optB86b-vdW": 0.2}, "activation energy at a fixed concentration of vacancies, eV": {"r²SCAN": 0.72, "PBEsol": 0.73, "RPBE": 0.67, "optB86b-vdW": 0.68}, "r²SCAN binding energy of a pair 5.29 Å apart, partly with the quicker settings, eV": 0.07, "the path's highest hop that moves the guest": {"in which": "the guest moves 3.16 Å", "its top over the lowest pair, eV": {"r²SCAN": 0.31, "PBEsol": 0.32, "RPBE": 0.28, "optB86b-vdW": 0.28}}, "directions": "That barrier is for travel within the (0 0 1) plane or any equivalent. No way in all three dimensions was established. A vacancy that goes further than 6.1 Å from the guest wasn't tried, and might open more directions at that barrier.", "agreement": "r²SCAN, PBEsol, RPBE and optB86b-vdW put the migration barrier from 0.88 to 0.95 eV, a spread of 7% of r²SCAN's value."}, "rates": {"about": "Each is log₁₀ of a rate in s⁻¹, as ν exp(−E/kT) with that functional's energy. ν is 3.9 THz, the frequency in a sine-shaped well of the limiting hop's r²SCAN height, length and mass. That leaves out the entropy and the number of equivalent hops, which can add two or more decades, and an error of 0.1 eV is 0.75 decades at 400 °C.", "one pair's passages over the highest saddle": {"100 °C": {"r²SCAN": -0.2, "PBEsol": -0.1, "RPBE": 0.7, "optB86b-vdW": 0.7}, "400 °C": {"r²SCAN": 5.5, "PBEsol": 5.6, "RPBE": 6.0, "optB86b-vdW": 6.0}, "800 °C": {"r²SCAN": 8.1, "PBEsol": 8.2, "RPBE": 8.5, "optB86b-vdW": 8.5}}}, "the lowest form, in r²SCAN": {"form": "The guest is on a site of Al, 0.06 Å from its centre. Empty site: Al (3.1 Å from the guest).", "guest's nearest atoms' distances, Å": {"Ti": [2.87, 2.87, 2.87, 2.87, 2.87, 2.87], "Al": [3.01, 3.01, 3.04, 3.06, 3.18]}, "guest's Bader charge, e": -1.93, "guest's Bader volume, Å³": 30.5, "guest's moment, μB": 0.0, "relaxation volume, Å³": 0.1, "atoms around the guest (x y z from it, Å)": "Ti -1.48 -0.90 -2.28; Ti -1.48 -0.91 2.28; Ti 0.05 1.73 2.29; Ti 0.05 1.73 -2.29; Ti 1.56 -0.85 -2.26; Ti 1.56 -0.85 2.26; Al -1.49 2.61 0.00; Al -3.01 0.00 0.00; Al 1.59 2.59 0.00; Al -1.48 -2.68 0.00; Al 3.18 0.07 0.00"}, "the highest saddle, in r²SCAN": {"on a hop in which": "an atom of Al moves 3.3 Å", "that atom's nearest atoms' distances, Å": {"Al": [2.6], "Ti": [2.68, 2.69, 3.05, 3.05, 3.07, 3.07], "Au": [2.83]}, "guest's nearest atoms' distances, Å": {"Ti": [2.83, 2.83, 2.93, 2.93, 2.95, 2.95], "Al": [2.83, 3.05, 3.1, 3.17, 3.2]}, "guest's Bader charge, e": -1.85, "guest's Bader volume, Å³": 30.1, "guest's moment, μB": 0.0, "relaxation volume, Å³": 1.9, "atoms around the guest (x y z from it, Å)": "Ti 1.34 -0.80 2.36; Ti 1.34 -0.80 -2.36; Al 2.43 -1.45 0.00; Ti -0.16 1.81 -2.29; Ti -0.16 1.81 2.30; Ti -1.67 -0.81 -2.29; Ti -1.67 -0.81 2.29; Al 1.35 2.73 0.00; Al -1.72 -2.57 0.00; Al -1.70 2.68 0.00; Al -3.20 0.09 0.00"}, "path": {"about": "Energies here are r²SCAN's with the quicker settings, over form A, which is the lowest with the final ones. These hops can be repeated without end, and each round advances the guest by 2.65 Å along [1 2 0] on average.", "forms": {"A": {"energy, eV": 0.0, "form": "The guest is on a site of Al, 0.06 Å from its centre. Empty site: Al (3.1 Å from the guest)."}}, "hops": [{"from": "A", "to": "A", "in which": "an atom of Al moves 3.3 Å", "top, eV": 0.94}, {"from": "A", "to": "A", "in which": "an atom of Al moves 3.05 Å", "top, eV": 0.63}, {"from": "A", "to": "A", "in which": "the guest moves 3.16 Å", "top, eV": 0.27}]}, "run_times": ["r²SCAN relaxation of the perfect supercell, in our DFT code (128 atoms): 74 s on 16 vCPUs (AMD EPYC).", "r²SCAN single points at the full cutoff, on the fine mesh with a search for lower electronic states, and on the coarse mesh, in our DFT code, 7 runs (127 to 128 atoms): 404 to 1,464 s each on 32 vCPUs (AMD EPYC, Intel Xeon).", "single points in PBEsol, RPBE, optB86b-vdW, in our DFT code, 4 runs (127 to 128 atoms): 131 to 904 s each on 8 vCPUs (AMD EPYC, Intel Xeon).", "relaxations of a reference crystal or molecule in each functional, in our DFT code, 10 runs (1 to 8 atoms): 5 to 40 s each on 8 vCPUs (AMD EPYC, Intel Xeon).", "a search for forms and paths with the learned potential PET-OMat-S 1.0, which only proposes structures (127 atoms): 418 s on 8 vCPUs (AMD EPYC).", "a stretch of the search for the lowest path, which is many r²SCAN relaxations and elastic bands, in our DFT code, 2 runs (127 atoms): 841 to 2,717 s each on 16 vCPUs (Intel Xeon).", "a search for single sites' forms with the learned potential PET-OMat-S 1.0, which only proposes structures, 2 runs (127 to 128 atoms): 125 to 171 s each on 4 vCPUs (AMD EPYC, Intel Xeon).", "r²SCAN relaxations of one site, in our DFT code, 2 runs (127 to 128 atoms): 98 to 115 s each on 8 vCPUs (AMD EPYC)."]}